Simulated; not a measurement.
{"formula": "MgV4Sb2(PO4)6", "space_group": "C2", "property": "altermagnetism and spin splitting", "method": {"name": "r²SCAN+U (U = 1 eV on V)", "program": "dft", "known_error": "Its classing of a given order agreed with a second analysis for all 137 antiferromagnets in our tests, so it is as sure as the calculated order and structure."}, "notes": ["In the calculated order, spins are opposed in all of the V1–V1 pairs at 4.37 Å and in all of the V2–V2 pairs at 4.58 Å. An element's sites are numbered as they come in the structure. The real crystal's pattern can be another.", "The values leave out spin–orbit coupling.", "The remaining notes are on the crystal's structure and ground state.", "In our tests on oxides, the gap in r²SCAN with a U missed measured ones by 0.5 eV on average, and was about as often too wide as too narrow.", "r²SCAN+U can choose the wrong magnetic order, or give one to a crystal that really has none."], "caution": "Some of these results are doubtful; see the notes after them.", "values": {"is_altermagnet": false, "largest_spin_moment_within_a_sphere_μB": 2.2, "best_other_order_less_best_altermagnet_meV_per_magnetic_atom": -0.8}, "structure": {"cell": {"a": 15.161, "b": 8.733, "c": 8.775, "beta": 123.71}, "sites": [["Mg", "2a", 0, -0.0013, 0], ["V", "4c", 0.0987, 0.3992, 0.2993], ["V", "4c", 0.1051, 0.8894, 0.8133], ["Sb", "4c", 0.2282, 0.383, 0.7133], ["P", "2a", 0, 0.684, 0], ["P", "2b", 0, 0.5979, 0.5], ["P", "4c", 0.144, 0.2529, 0.0011], ["P", "4c", 0.1433, 0.0372, 0.4741], ["O", "4c", 0.0442, 0.3094, 0.8262], ["O", "4c", 0.0517, 0.9957, 0.2803], ["O", "4c", 0.0582, 0.5918, 0.1754], ["O", "4c", 0.0607, 0.6828, 0.6765], ["O", "4c", 0.082, 0.4821, 0.5014], ["O", "4c", 0.0826, 0.797, 0.0109], ["O", "4c", 0.1352, 0.986, 0.6272], ["O", "4c", 0.1376, 0.0748, 0.0143], ["O", "4c", 0.1544, 0.3128, 0.1738], ["O", "4c", 0.1581, 0.2185, 0.4902], ["O", "4c", 0.2403, 0.2999, 0.9989], ["O", "4c", 0.2457, 0.9742, 0.489]], "relaxed_in": "r²SCAN+U (U = 1 eV on V)", "starting_structure": "a calculated one from the Materials Project"}, "ground_state": {"method": "r²SCAN+U", "program": "dft", "energy_above_hull_meV_per_atom": 119, "magnetic_order": "antiferromagnetic"}, "notes_on_the_results": {"notes": ["It isn't an altermagnet, since a translation takes one spin's atoms to the other's, which makes the two spins' bands the same at every k-point. Of the orders that were searched, the best altermagnet lies within 1 meV per V of it, which is too close to rank. That compares the best order of each sort on the structure and k-points of the search's rougher runs, and so leaves out what each gains by relaxing.", "The remaining notes are on the crystal's structure and ground state.", "The ground state's band edges weren't searched for again with spin–orbit coupling, so its gap with that may be too wide."]}}